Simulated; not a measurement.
{"formula": "Sr2PtTeO6", "space_group": "C2/m", "property": "Seebeck coefficient against doping and temperature", "of": {"carriers": "holes"}, "method": {"name": "Boltzmann equation at a constant relaxation time, on r²SCAN's bands with spin–orbit coupling", "program": "The DFT code and BoltzTraP2 26.3.1", "known_error": "In our only tests with gaps over 1 eV in r²SCAN, on three oxides and TiCoSb, whose gaps reach 2.2 eV, it fell short of all 14 measured coefficients, typically by a third."}, "notes": ["BoltzTraP2 interpolated the bands from 296 k-points that symmetry leaves distinct, and misses further points near the edges by about 1 meV.", "Each mass is that of one parabolic band with as many holes and the same conductivity or Seebeck coefficient.", "While one sign of carrier conducts, the coefficient depends on how the relaxation time changes with energy, and not on its length. The second set of values has scattering in proportion to the density of states, which in doped crystals missed measurements by more, nearly always falling short, and sometimes had the wrong sign.", "Doping only moves the Fermi level in the static crystal's bands, which is crude at 10²¹ per cm³. Phonon drag and polarons are left out, and whether the crystal can be so doped or so heated isn't calculated.", "The remaining notes are on the crystal's structure and ground state.", "In our tests on compounds of Rh, Ir, Pd, Pt or Au with oxygen or a halogen, the gap in r²SCAN was typically 30 to 50% narrower than HSE06's, which may itself be too wide."], "caution": "Some of these results are doubtful; see the notes after them.", "values": {"net_doping_per_cm3": [1e+18, 1e+19, 1e+20, 1e+21], "seebeck_coefficient_microvolt_per_K": {"300 K": [708, 510, 312, 120], "600 K": [770, 572, 373, 177], "900 K": [798, 600, 401, 202]}, "seebeck_coefficient_with_scattering_by_density_of_states_microvolt_per_K": {"300 K": [691, 492, 294, 100], "600 K": [750, 552, 354, 158], "900 K": [785, 586, 388, 191]}, "seebeck_coefficient_by_axis_microvolt_per_K": {"best conducting": {"300 K": [715, 517, 319, 130], "600 K": [781, 583, 384, 188], "900 K": [808, 609, 411, 211]}, "second": {"300 K": [691, 493, 294, 94], "600 K": [730, 532, 332, 128], "900 K": [752, 553, 354, 150]}, "third": {"300 K": [710, 512, 315, 134], "600 K": [830, 632, 435, 252], "900 K": [895, 697, 499, 305]}}, "conductivity_over_relaxation_time_1e18_per_ohm_m_s": {"300 K": [0.0079, 0.079, 0.79, 7.4], "600 K": [0.0069, 0.069, 0.68, 6.4], "900 K": [0.0059, 0.059, 0.59, 5.5]}, "conductivity_over_relaxation_time_by_axis_1e18_per_ohm_m_s": {"best conducting": {"300 K": [0.017, 0.17, 1.7, 17], "600 K": [0.016, 0.16, 1.6, 15], "900 K": [0.014, 0.14, 1.4, 14]}, "second": {"300 K": [0.0067, 0.067, 0.66, 5.6], "600 K": [0.0046, 0.046, 0.46, 3.8], "900 K": [0.0032, 0.032, 0.32, 2.7]}, "third": {"300 K": [0.00011, 0.0011, 0.011, 0.11], "600 K": [0.00012, 0.0012, 0.012, 0.12], "900 K": [0.00015, 0.0015, 0.015, 0.16]}}, "fermi_level_below_the_valence_band_top_eV": {"300 K": [-0.16, -0.1, -0.04, 0.04], "600 K": [-0.36, -0.24, -0.12, 0.01], "900 K": [-0.58, -0.4, -0.22, -0.03]}, "conductivity_mass_in_electron_masses": {"300 K": [3.6, 3.6, 3.6, 3.8], "600 K": [4.1, 4.1, 4.1, 4.4], "900 K": [4.8, 4.8, 4.8, 5.1]}, "seebeck_mass_in_electron_masses": {"300 K": [5.3, 5.3, 5.2, 4.5], "600 K": [4.3, 4.2, 4.2, 3.9], "900 K": [3.5, 3.5, 3.5, 3.3]}, "highest_power_factor_over_relaxation_time_1e10_W_per_m_K2_s": {"300 K": 12, "600 K": 20, "900 K": 23}, "doping_at_that_power_factor_per_cm3": {"300 K": 5e+20, "600 K": 1e+21, "900 K": 1e+21}, "seebeck_coefficient_at_that_power_factor_microvolt_per_K": {"300 K": 169, "600 K": 180, "900 K": 202}, "gap_of_these_bands_eV": 2.0}, "structure": {"cell": {"a": 10.858, "b": 5.39, "c": 5.002, "beta": 108.31}, "sites": [["Sr", "4i", 0.2299, 0, 0.7189], ["Pt", "2a", 0, 0, 0], ["Te", "2d", 0, 0.5, 0.5], ["O", "4i", 0.3308, 0, 0.2327], ["O", "8j", 0.0743, 0.2481, 0.3112]], "relaxed_in": "r²SCAN", "starting_structure": "a calculated one from the Alexandria database"}, "ground_state": {"method": "r²SCAN", "program": "dft", "energy_above_hull_meV_per_atom": 21, "magnetic_order": "none"}, "notes_on_the_results": {"notes": ["The bands have a gap of 2.00 eV, against a gap of 2.01 eV without spin–orbit coupling.", "Within 0.3 eV of their top, the valence bands have maxima at the zone-boundary point k = (0.5, 0.5, −0.5) (one valley). Here k is in the reciprocal axes of the conventional cell. Valleys with a barrier of under 15 meV between them count as one.", "The values without an axis are for grains of all orientations side by side. In so low a symmetry the axes are the conductivity's principal ones, which are found anew at each doping and temperature. It can conduct under 5% as well along the third as it does at best, so the coefficient there is of little use.", "The highest power factor is sought among the dopings of 10¹⁷ to 10²¹ per cm³ that give the coefficient the carriers' own sign, and leave the Fermi level within 0.5 eV of the gap. At 900 K it is still rising at one of those limits."]}, "run_times": {"this_property": ["r²SCAN+SOC single point with band energies, 2 runs (10 atoms, 72 k-points): 12 s (bands at 80 k-points) and 32 s (bands at 236 k-points) on 16 vCPUs (AMD EPYC).", "BoltzTraP2, band interpolation and Boltzmann transport (10 atoms, 5 bands, 296 irreducible k-points): 5 s on 4 vCPUs (AMD EPYC).", "BoltzTraP2, band interpolation and search for valleys (10 atoms, 5 bands, 296 irreducible k-points): 3 s on 4 vCPUs (AMD EPYC).", "Together these used 12 vCPU-minutes."]}}